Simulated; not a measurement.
{"formula": "Al2PuAmO6", "space_group": "I-42m", "property": "electric field gradients and quadrupole couplings", "method": {"name": "r²SCAN+U (U = 1 eV on Pu)", "program": "dft", "known_error": "In our tests on 74 crystals, none a known magnet or with a U, 83 quadrupole couplings lay typically 10% from the measured ones, but small ones can be far off, and in four salts with nearly degenerate d orbitals Fe's Mössbauer splittings were mostly 1.6 to 3 times too large."}, "notes": ["The gradients are for atoms at rest. Vzz is the tensor's principal value of largest size. A coupling is the size of eQVzz/h, for the isotope's tabulated quadrupole moment Q (Stone, IAEA, INDC(NDS)-0833, 2021). A site's number counts its element's sites in the structure's order.", "Spin–orbit coupling is left out, which can move the gradients at and beside Pu and Am. In our tests it moved some heavy elements' by next to nothing, and Bi's in Bi₂Se₃ by over half.", "The remaining notes are on the crystal's structure and ground state.", "Nearly all the compounds of Am from which the hull is built are copies of like elements' compounds, so a missing competing phase is likelier than usual.", "A partly filled 5f shell has several states in r²SCAN, and a calculation can end in one that is up to 0.1 eV per atom above the lowest, with another gap and another ranking of the magnetic orders. In our tests against measurement, r²SCAN bound trivalent americium too weakly, by about 0.8 eV for each Am atom, and tetravalent by 0.4. So it can make americium divalent where it really isn't.", "The ground state's moments on plutonium and americium are the spins alone, without the orbital moments that spin–orbit coupling brings. The real moments on plutonium and americium, and their order, may be quite different, or they may vanish.", "r²SCAN+U can choose the wrong magnetic order, or give one to a crystal that really has none."], "caution": "Some of these results are doubtful; see the notes after them.", "structure": {"cell": {"a": 5.269, "c": 7.61}, "sites": [["Al", "4d", 0, 0.5, 0.25], ["Pu", "2a", 0, 0, 0], ["Am", "2b", 0, 0, 0.5], ["O", "4c", 0, 0.5, 0], ["O", "8i", 0.2107, 0.2107, 0.2499]], "relaxed_in": "r²SCAN+U (U = 1 eV on Pu)", "starting_structure": "a guess, made by putting other elements into another crystal's structure, with its cell estimated from like compounds, by learned potentials and a fit to DFT's volumes"}, "values": {"sites": {"Al": {"Vzz_1e21_V_per_m2": 0.7, "asymmetry": 0.0, "Vzz_axis": "along c (towards a neighbouring O)", "isotope": "27Al", "quadrupole_coupling_size_MHz": 2.5, "highest_NQR_line_MHz": 0.749}, "Pu": {"Vzz_1e21_V_per_m2": null}, "Am": {"Vzz_1e21_V_per_m2": null}, "O1": {"Vzz_1e21_V_per_m2": 0.99, "asymmetry": 0.52, "isotope": "17O", "quadrupole_coupling_size_MHz": 0.613, "highest_NQR_line_MHz": 0.175}, "O2": {"Vzz_1e21_V_per_m2": 1.8, "asymmetry": 0.66, "isotope": "17O", "quadrupole_coupling_size_MHz": 1.12, "highest_NQR_line_MHz": 0.313}}}, "ground_state": {"method": "r²SCAN+U", "program": "dft", "energy_above_hull_meV_per_atom": 8, "magnetic_order": "ferromagnetic", "kind_of_order_is_decided_in_this_method": false}, "notes_on_the_results": {"notes": ["In 10²¹ V/m², Vzz comes out as −14.2 (asymmetry 0.06) at Pu and −17.8 (asymmetry 0.29) at Am. That isn't given as a value, since the f shell may be partly filled, and this calculation can't be relied on for which of its orbitals are filled.", "By Löwdin's projections, Al's p orbital along the axis of Vzz holds 0.44 electrons, and the two across it 0.44 each on average. These counts move charge from anions to cations, so they compare only between sites with like neighbours, and to about 0.03 electron. In our tests an imbalance of under 0.2 electron followed the gradient poorly.", "At O1 and O2, a coarser mesh of k-points may change the gradient by up to a quarter, or by 0.04 × 10²¹ V/m² where it is small.", "The gradients are those of the magnetic state, whose order, uneven filling of the orbitals or slight distortion can give a site a gradient or an asymmetry that the structure's symmetry forbids. Where it makes a site's atoms differ, the largest is given. Vzz runs from +0.11 to +0.70 at Al and from +1.55 to +1.80 at O2. An NQR line leaves out the hyperfine field of that order, which would split it.", "The remaining notes are on the crystal's structure and ground state.", "The crystal's relaxation began in space group Cm with 10 atoms in the primitive cell, and ended within 0.03 Å of the higher symmetry of space group I-42m.", "The magnetic order is undecided, since the lowest states are too close to rank with confidence.", "A distortion to a lower symmetry shifts atoms by up to 0.07 Å, which is averaged out in the structure that is given.", "The electrons with a U may settle in several states, and this is the lowest that a search found in this cell.", "r²SCAN puts the filled 5f levels of americium too high and the empty ones too low, which can close a gap, and then makes its magnetic order unreliable. Such salts are usually insulators, so the real crystal may well have a gap."]}, "run_times": {"this_property": ["r²SCAN+U single point with electric field gradients, 2 runs (40 atoms, spin-polarised): 3.0 min (128 k-points) and 5.7 min (256 k-points) on 16 vCPUs (Intel Xeon).", "r²SCAN+U single point (40 atoms, 200 k-points, spin-polarised): 5.8 min on 16 vCPUs (Intel Xeon).", "Together these used 3.9 vCPU-hours."]}}